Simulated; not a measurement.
{"material": "amorphous SiO₂/largely crystalline HfO₂ with an oxide layer of 75% Dy and 25% B", "family": "dipole layers between amorphous silica and largely crystalline hafnia", "design": {"dopant": "Dy", "codopant": "B", "share": 25}, "added_cations_1e14_per_cm2": {"B": 1.81, "Dy": 5.44}, "method": "Learned potentials made this structure. NEP89 quenched the two films, and PET-MAD relaxed them, and then, with every mass set to 25 u, melted the middle of the stack at 5000 K, held it at 3200 K for 4.5 ps, cooled it to 1400 K in 9 ps and then to 100 K, and relaxed it. r²SCAN in our DFT code at 500 eV (PAW, Γ point, dipole correction) then relaxed it for up to 12 steps, towards 0.12 eV/Å. Atoms tagged 0 stayed where the potentials put them, and those tagged 2 moved as one body. The undoped stacks' and crystalline oxides' values were calculated beforehand in our DFT code, with the same PAW files. A threshold shift is the vacuum step of a blank, which is the same stack with a layer of HfO₂, less this stack's. The learned potential is poor for open 4f shells, so it melted Y in place of Dy, and only the DFT relaxation tells the two apart. There Dy is trivalent, with its 4f electrons held in the core, so their levels are left out of the gap.", "check_against_measurements": "This method missed its check: for six elements, differences between mean shifts were 0.32 V off, where 0.25 was allowed and predicting no change gives 0.44. That supports a large change's direction, and not its size. The other quantities are unchecked. No measured shift was compared for B. Measured with Dy alone, in other stacks: about −0.25 V from a 1 nm cap, of which an unknown share reached the interface (Van Elshocht et al., Journal of Vacuum Science and Technology B 27, 209, 2009).", "limits": "There is no silicon channel, gate metal or fixed charge, and the layer was put at the interface by hand. The potentials have no explicit long-range electrostatics. PET-MAD's energies favour large dipoles more than r²SCAN's do, so it probably exaggerates differences between layers. The slab's free faces can set its gap. The melt's height is fixed by an assumed volume for each oxide, which the added thickness mostly repeats.", "note": "This is one small glass. Its step scatters from glass to glass by 0.6 to 1.2 V, depending on the layer, so only the mean of many is a prediction. A state's shares are as our DFT code divides it among the atoms, and another division would give other shares.", "caution": "Some of these results are doubtful; see the notes after them.", "zero_of_the_shifts": "The blank only adds HfO₂ to HfO₂, which should shift nothing, yet its vacuum step lies 0.26 ± 0.05 V from that of the stack with no layer, for an unknown cause. So the zero of these shifts is unsure by about that much, and those from the blank were mostly more negative than the measured ones. This layer's mean shift is negative from the blank and positive from the stack with no layer, so the calculation doesn't show which way it moves a threshold.", "threshold_shift_of_all_cells_V": {"mean": -0.259, "standard_error": 0.069, "cells": 128, "mean_from_the_stack_with_no_layer": 0.006}, "r2SCAN": {"vacuum_step_hafnia_less_silica_eV": -1.042, "slab_gap_eV": 4.083, "highest_filled_state_shares": {"Si": 0.01, "O": 0.95, "Hf": 0.03, "Dy": 0.01, "B": 0.0}, "lowest_empty_state_shares": {"Si": 0.0, "O": 0.4, "Hf": 0.6, "Dy": 0.0, "B": 0.0}, "threshold_shift_V": 0.421, "largest_force_left_eV_per_angstrom": 0.065, "dopants": {"B": {"effective_coordination_number": 2.99, "oxygen_bond_angstrom": 1.367, "share_of_its_oxygens_on_Si": 0.17, "share_of_its_oxygens_on_Hf": 0.5}, "Dy": {"effective_coordination_number": 5.69, "oxygen_bond_angstrom": 2.299, "share_of_its_oxygens_on_Si": 0.34, "share_of_its_oxygens_on_Hf": 0.66}}, "Si_O_Si_bridges": 43, "oxygens_on_one_Si": 10, "O_O_bonds": 0}, "structure_from_the_learned_potentials": {"cell_angstrom": [10.5, 10.5, 29.0], "elements": "Si O O Si Si O O O O Si O O O Si O Si O Si O O O O Si O Si Si Si Si O O Si O O O Si Si Si Si O O O O Si O O O Si O O O O O O O O Si O O O O O O O O O Si O Si O Si O Si O O O Hf O O Hf O Hf Hf Hf O O Hf Hf O Hf O O O Hf O Hf O O O O O Hf Hf O O Hf O Hf O O O O O O Hf Hf O O Hf O O O O O Hf O Hf O O O Hf O Hf O O O Hf Hf O O Hf O O O O O Dy Dy O O O O O O O O B Dy O B Dy O Dy Dy O", "tags": "01111010111010101101110001110011001101001000010100111111110111100010000121221121212121122221121111212221221111211112212212112222221221121211212111111111111111111111", "positions_angstrom": [[6.169, 8.598, 8.43], [2.678, 0.216, 11.247], [9.982, 3.223, 9.672], [9.243, 0.426, 11.553], [8.305, 2.952, 12.962], [3.147, 6.063, 6.67], [10.205, 5.639, 15.516], [7.966, 6.501, 5.927], [5.544, 8.145, 9.853], [7.209, 9.476, 13.031], [8.681, 9.076, 13.7], [3.481, 0.656, 8.09], [5.314, 4.41, 13.366], [1.668, 5.991, 7.36], [7.819, 10.179, 11.707], [1.436, 3.488, 6.061], [2.014, 9.505, 13.553], [5.306, 2.745, 13.223], [7.749, 8.847, 8.621], [1.414, 5.544, 13.698], [5.027, 1.002, 10.121], [1.804, 8.106, 11.184], [9.06, 3.06, 6.407], [9.16, 4.525, 7.051], [2.323, 1.757, 8.278], [10.27, 4.169, 10.988], [4.516, 5.621, 12.551], [0.942, 7.136, 10.148], [2.502, 4.258, 5.048], [5.231, 5.897, 5.27], [8.738, 7.789, 9.36], [8.914, 4.077, 11.926], [0.892, 1.212, 8.799], [1.892, 6.64, 8.84], [6.339, 7.383, 11.043], [2.039, 4.276, 12.921], [6.396, 6.218, 6.414], [1.705, 9.591, 11.956], [6.425, 4.864, 7.351], [9.197, 1.808, 7.44], [8.76, 0.223, 16.362], [5.918, 7.503, 7.27], [6.14, 3.351, 6.774], [2.119, 2.193, 6.725], [5.834, 2.175, 7.844], [2.9, 2.458, 9.698], [3.899, 4.96, 5.698], [6.394, 8.202, 12.443], [10.445, 3.09, 5.467], [4.702, 3.563, 6.025], [2.016, 7.27, 15.624], [4.191, 2.248, 12.152], [0.234, 5.728, 10.661], [0.981, 3.566, 11.905], [5.518, 6.038, 11.354], [3.64, 1.484, 10.838], [3.175, 4.985, 11.954], [9.117, 0.796, 9.987], [7.493, 2.953, 5.892], [4.424, 6.731, 13.713], [7.86, 7.097, 10.546], [10.207, 8.217, 9.896], [2.677, 3.288, 14.013], [9.209, 6.753, 8.258], [0.376, 6.528, 6.44], [5.028, 0.92, 8.509], [0.135, 10.158, 11.934], [9.854, 1.72, 8.923], [5.696, 10.062, 8.009], [9.309, 6.097, 6.81], [1.32, 4.409, 7.421], [1.323, 5.859, 15.301], [7.306, 10.138, 22.134], [8.899, 8.916, 20.318], [2.052, 2.402, 23.9], [5.557, 3.773, 22.424], [1.39, 0.384, 16.658], [3.403, 2.489, 17.701], [3.808, 6.357, 23.527], [10.116, 8.083, 17.979], [2.056, 3.772, 22.427], [5.534, 8.721, 17.774], [9.056, 9.024, 22.427], [4.698, 0.882, 19.515], [5.559, 5.212, 23.951], [6.611, 1.564, 19.511], [0.33, 8.175, 19.84], [7.305, 7.612, 21.943], [0.308, 6.359, 23.527], [0.303, 7.611, 21.942], [9.056, 7.653, 23.9], [5.612, 8.114, 19.907], [0.055, 1.675, 19.868], [5.558, 10.462, 23.95], [5.972, 4.522, 18.218], [6.758, 10.402, 18.149], [1.618, 6.514, 19.623], [7.119, 5.488, 19.418], [2.053, 7.652, 23.902], [8.612, 1.009, 19.521], [2.055, 9.023, 22.428], [7.308, 6.358, 23.526], [3.801, 7.611, 21.944], [0.266, 2.266, 17.869], [0.306, 1.109, 23.525], [0.306, 10.136, 22.137], [0.202, 4.993, 19.701], [3.587, 8.324, 18.243], [2.067, 1.291, 19.955], [4.953, 4.576, 16.374], [0.302, 2.36, 21.94], [7.962, 7.184, 15.01], [5.074, 2.25, 14.761], [3.456, 3.396, 15.91], [7.569, 7.262, 19.927], [9.056, 10.462, 23.95], [3.8, 2.36, 21.941], [9.104, 6.733, 16.848], [0.308, 4.888, 22.137], [2.057, 10.461, 23.951], [1.923, 3.84, 20.296], [5.554, 2.403, 23.896], [2.182, 8.901, 20.343], [3.566, 7.102, 19.803], [2.059, 5.21, 23.952], [3.807, 1.109, 23.525], [9.053, 2.403, 23.896], [3.806, 4.887, 22.137], [5.554, 7.653, 23.898], [9.056, 3.774, 22.425], [6.729, 2.594, 17.802], [7.307, 1.11, 23.523], [3.806, 10.136, 22.137], [9.472, 3.486, 20.264], [4.601, 10.103, 16.572], [5.556, 9.024, 22.426], [3.538, 2.654, 19.711], [7.302, 2.363, 21.94], [4.335, 5.476, 19.013], [8.841, 9.886, 18.176], [9.057, 5.212, 23.95], [9.478, 6.475, 20.177], [7.307, 4.889, 22.134], [0.252, 10.232, 19.055], [7.55, 5.233, 16.794], [6.404, 0.874, 16.016], [9.396, 3.654, 16.362], [5.367, 7.538, 16.199], [5.536, 3.317, 20.08], [0.253, 2.054, 15.522], [9.986, 5.151, 17.904], [2.012, 4.692, 16.208], [8.264, 3.391, 14.5], [6.784, 2.464, 12.59], [9.921, 8.309, 15.484], [8.841, 8.15, 14.698], [6.198, 5.86, 15.107], [6.369, 10.228, 14.137], [0.69, 1.569, 16.73], [0.037, 10.38, 14.796], [9.252, 1.599, 12.706], [2.705, 10.372, 18.456], [3.645, 8.411, 14.991], [7.611, 8.002, 17.957]]}, "structure_after_r2SCAN": {"cell_angstrom": [10.5, 10.5, 29.0], "elements": "Si O O Si Si O O O O Si O O O Si O Si O Si O O O O Si O Si Si Si Si O O Si O O O Si Si Si Si O O O O Si O O O Si O O O O O O O O Si O O O O O O O O O Si O Si O Si O Si O O O Hf O O Hf O Hf Hf Hf O O Hf Hf O Hf O O O Hf O Hf O O O O O Hf Hf O O Hf O Hf O O O O O O Hf Hf O O Hf O O O O O Hf O Hf O O O Hf O Hf O O O Hf Hf O O Hf O O O O O Dy Dy O O O O O O O O B Dy O B Dy O Dy Dy O", "tags": "01111010111010101101110001110011001101001000010100111111110111100010000121221121212121122221121111212221221111211112212212112222221221121211212111111111111111111111", "positions_angstrom": [[6.169, 8.598, 8.43], [2.62, 0.136, 11.162], [9.918, 3.224, 9.608], [9.192, 0.321, 11.481], [8.212, 2.846, 12.85], [3.147, 6.063, 6.67], [10.098, 5.4, 15.327], [7.966, 6.501, 5.927], [5.5, 8.126, 9.819], [7.14, 9.375, 12.894], [8.594, 8.945, 13.56], [3.481, 0.656, 8.09], [5.251, 4.301, 13.225], [1.668, 5.991, 7.36], [7.786, 10.029, 11.554], [1.436, 3.488, 6.061], [1.97, 9.415, 13.496], [5.273, 2.638, 13.117], [7.749, 8.847, 8.621], [1.363, 5.418, 13.558], [5.008, 0.957, 10.116], [1.783, 8.037, 11.164], [9.06, 3.06, 6.407], [9.16, 4.525, 7.051], [2.323, 1.757, 8.278], [10.206, 4.122, 10.945], [4.422, 5.491, 12.407], [0.906, 7.083, 10.14], [2.502, 4.258, 5.048], [5.231, 5.897, 5.27], [8.701, 7.76, 9.368], [8.845, 3.998, 11.862], [0.892, 1.212, 8.799], [1.892, 6.64, 8.84], [6.26, 7.286, 10.975], [1.977, 4.137, 12.8], [6.396, 6.218, 6.414], [1.673, 9.52, 11.907], [6.425, 4.864, 7.351], [9.197, 1.808, 7.44], [8.651, 0.058, 16.172], [5.918, 7.503, 7.27], [6.14, 3.351, 6.774], [2.119, 2.193, 6.725], [5.834, 2.175, 7.844], [2.898, 2.443, 9.69], [3.899, 4.96, 5.698], [6.305, 8.085, 12.382], [10.445, 3.09, 5.467], [4.702, 3.563, 6.025], [1.875, 7.081, 15.527], [4.11, 2.125, 12.128], [0.194, 5.674, 10.634], [0.897, 3.434, 11.811], [5.423, 5.94, 11.219], [3.595, 1.406, 10.798], [3.104, 4.817, 11.804], [9.123, 0.744, 9.937], [7.493, 2.953, 5.892], [4.283, 6.593, 13.564], [7.784, 7.006, 10.483], [10.16, 8.168, 9.939], [2.59, 3.142, 13.889], [9.209, 6.753, 8.258], [0.376, 6.528, 6.44], [5.028, 0.92, 8.509], [0.091, 10.083, 11.926], [9.854, 1.72, 8.923], [5.696, 10.062, 8.009], [9.309, 6.097, 6.81], [1.32, 4.409, 7.421], [1.215, 5.663, 15.168], [7.189, 9.882, 21.903], [8.798, 8.7, 20.092], [1.936, 2.146, 23.669], [5.44, 3.518, 22.194], [1.281, 0.241, 16.425], [3.313, 2.252, 17.5], [3.691, 6.102, 23.296], [10.007, 7.879, 17.767], [1.939, 3.516, 22.196], [5.439, 8.556, 17.581], [8.939, 8.768, 22.196], [4.63, 0.662, 19.304], [5.442, 4.956, 23.72], [6.54, 1.366, 19.324], [0.229, 7.954, 19.612], [7.188, 7.356, 21.712], [0.191, 6.103, 23.296], [0.186, 7.355, 21.712], [8.939, 7.398, 23.67], [5.498, 7.93, 19.7], [-0.026, 1.456, 19.654], [5.441, 10.206, 23.719], [5.875, 4.328, 18.036], [6.679, 10.218, 17.961], [1.511, 6.289, 19.392], [7.018, 5.282, 19.232], [1.936, 7.396, 23.672], [8.53, 0.786, 19.333], [1.938, 8.767, 22.198], [7.191, 6.103, 23.296], [3.684, 7.355, 21.713], [0.163, 2.086, 17.678], [0.19, 0.854, 23.294], [0.189, 9.881, 21.906], [0.092, 4.778, 19.487], [3.487, 8.124, 17.992], [1.981, 1.038, 19.74], [4.85, 4.442, 16.214], [0.186, 2.105, 21.71], [7.903, 6.993, 14.789], [5.044, 2.156, 14.652], [3.377, 3.238, 15.762], [7.46, 7.062, 19.7], [8.939, 10.206, 23.72], [3.683, 2.105, 21.71], [9.016, 6.532, 16.637], [0.191, 4.632, 21.907], [1.94, 10.205, 23.72], [1.792, 3.572, 20.066], [5.437, 2.148, 23.665], [2.082, 8.678, 20.107], [3.447, 6.915, 19.568], [1.942, 4.955, 23.721], [3.69, 0.854, 23.294], [8.937, 2.148, 23.666], [3.69, 4.631, 21.906], [5.437, 7.397, 23.668], [8.94, 3.519, 22.194], [6.699, 2.416, 17.609], [7.19, 0.854, 23.293], [3.689, 9.881, 21.906], [9.357, 3.263, 20.039], [4.508, 9.934, 16.382], [5.439, 8.769, 22.195], [3.44, 2.405, 19.51], [7.185, 2.107, 21.709], [4.241, 5.285, 18.834], [8.747, 9.685, 17.967], [8.941, 4.956, 23.72], [9.362, 6.26, 19.948], [7.19, 4.634, 21.904], [0.168, 10.022, 18.819], [7.44, 5.067, 16.616], [6.316, 0.726, 15.871], [9.193, 3.431, 16.264], [5.298, 7.383, 16.006], [5.431, 3.104, 19.865], [0.091, 1.905, 15.332], [9.878, 4.956, 17.699], [1.932, 4.517, 16.077], [8.096, 3.27, 14.381], [6.711, 2.367, 12.408], [9.858, 8.137, 15.292], [8.776, 7.978, 14.515], [6.12, 5.707, 14.937], [6.326, 10.21, 13.946], [0.572, 1.419, 16.52], [-0.073, 10.244, 14.59], [9.15, 1.483, 12.634], [2.586, 10.167, 18.189], [3.502, 8.218, 14.887], [7.512, 7.813, 17.746]]}, "notes_on_the_results": {"known_limit": "Where our DFT code holds a lanthanide's 4f shell in the core, it uses pslibrary's PAW files with an added f projector. That projector was set by agreement with VASP, so a repeat in VASP isn't wholly independent. "}, "run_times": ["melt and quench of 2 cells with the learned potential PET-MAD, 64 runs (164 atoms): 3,274 to 5,510 s each on 4 vCPUs (AMD EPYC).", "r²SCAN relaxation in our DFT code, 128 runs (164 atoms): 138 to 979 s each on 16 vCPUs (AMD EPYC, Intel Xeon).", "HSE06 single point in our DFT code, 4 runs (164 atoms): 504 to 807 s each on 16 vCPUs (AMD EPYC)."]}